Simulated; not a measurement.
{"formula": "CsTa3O6(SeO3)2", "space_group": "P-3m1", "property": "an insulator's quasiparticle gap, as photoemission measures it", "method": {"name": "G₀W₀, starting from the crystal as relaxed in r²SCAN", "program": "dft", "settings": {"start": "HSE06"}, "as_run": ["G₀W₀ from HSE06, by the DFT code, on the structure that r²SCAN relaxed in the DFT code, with the screening's full dependence on frequency and without spin–orbit coupling or phonons."], "by_quantity": ["band gap, least direct gap: G₀W₀ from HSE06"], "in_general": "One step of many-body perturbation theory corrects a starting functional's band edges for screened exchange and correlation. Excitons, phonons and spin–orbit coupling, which usually lower absorption edges, are left out. Started from r²SCAN it averaged 0.1 eV above 24 simple solids' measured gaps, and started from HSE06 0.3, scattering by 0.2. From r²SCAN, shallow filled d levels left gaps too narrow, by 1.4 eV in CuCl and 0.5 in ZnO, probably partly because our basis is incomplete. The DFT code calculates the quasiparticle levels. Our own scripts extrapolate them in plane waves and k-points, interpolate the corrections onto the crystal's denser bands, and for heavy atoms may estimate spin–orbit coupling from its effect in r²SCAN."}, "notes": ["G₀W₀ from HSE06, by the DFT code, on the structure that r²SCAN relaxed in the DFT code, with the screening's full dependence on frequency and without spin–orbit coupling or phonons."], "structure": {"cell": {"a": 5.549, "c": 10.662}, "sites": [["Cs", "1a", 0, 0, 0], ["Ta", "1b", 0, 0, 0.5], ["Ta", "2d", "1/3", "2/3", 0.3016], ["Se", "2d", "1/3", "2/3", 0.7501], ["O", "6i", 0.1658, 0.8342, 0.3918], ["O", "6i", 0.4925, 0.5075, 0.8233]], "relaxed_in": "r²SCAN", "starting_structure": "a measured one from the Crystallography Open Database"}, "values": {"band_gap_by_G₀W₀_from_HSE06_in_eV": 5.13, "least_direct_gap_by_G₀W₀_from_HSE06_in_eV": 5.13, "excess_of_the_least_direct_gap_over_the_band_gap_by_G₀W₀_from_HSE06_in_eV": 0}, "notes_on_the_results": {"notes": ["Band gap by G₀W₀: 5.13 eV, direct, at A. Other k-points, in another valley or along a flat band, lie so near an edge in energy that whether the gap is direct is too close to tell. Taken at face value, the valence band is 0.01 eV lower at Γ than at A, and the conduction band is about as high at Γ as at A. In r²SCAN the valence-band top is at Γ, where G₀W₀'s band is too near its own top to tell which is higher. In r²SCAN the conduction-band bottom is at Γ, where G₀W₀'s band is too near its own bottom to tell which is lower.", "In HSE06, G₀W₀'s two edge states lie 4.18 eV apart. With bare exact exchange in place of HSE06's exchange and correlation they would lie 13.2 eV apart, so screening takes back 8.0 eV. The quasiparticles' weights Z are 0.78 at the top and 0.83 at the bottom.", "Convergence: 18 k-points, with the screening and the empty bands cut off at 100 eV, give an unconverged 4.74 eV. Extrapolating the mesh, from 9 and 18 points, changes that by +0.02 eV. Extrapolating the basis, by runs with harder PAW files and cutoffs of up to 260 eV on a coarser mesh, from r²SCAN, and by a remainder that is fitted to higher cutoffs in small cells, changes it by +0.37 eV. The numerical error is about ±0.08 eV, mostly from the basis.", "Spin–orbit coupling narrows r²SCAN's gap by 0.08 eV."], "on_the_method": {"caveats": ["The numerical error is about ±0.08 eV, mostly from the basis."], "uncertainty_of_the_calculation": {"band gap": "0.08 eV"}}}, "run_times": {"this_calculation": ["G₀W₀@HSE06 quasiparticle energies with their ground state (18 atoms, 9 k-points, 722 bands, 100 eV screening cutoff): 60 s on 4 vCPUs (Intel Xeon).", "G₀W₀@HSE06 quasiparticle energies with their ground state (18 atoms, 18 k-points, 722 bands, 100 eV screening cutoff): 66 s on 16 vCPUs (Intel Xeon).", "G₀W₀@r²SCAN quasiparticle energies with their ground state, 3 runs (18 atoms, 4 k-points): from 16 s (722 bands, 100 eV screening cutoff) to 90 s (1,465 bands, 165 eV screening cutoff) on 4 vCPUs (Intel Xeon), summing to 2.6 min.", "G₀W₀@r²SCAN quasiparticle energies with their ground state (18 atoms, 4 k-points, 2,804 bands, 260 eV screening cutoff): 68 s on 16 vCPUs (AMD EPYC).", "r²SCAN single point with band energies (18 atoms, 48 k-points, bands at 5 k-points): 13 s on 4 vCPUs (Intel Xeon).", "r²SCAN+SOC single point with band energies (18 atoms, 48 k-points, with a search for the band edges over many further k-points): 10 s on 16 vCPUs (AMD EPYC).", "Together these used 54 vCPU-minutes."]}}